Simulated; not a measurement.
{"formula": "YbSe", "space_group": "Fm-3m", "property": "band gap", "method": {"name": "HSE06, without phonons or spin–orbit coupling, but for the values that name the coupling", "program": "dft", "known_error": "In our tests on two compounds of divalent ytterbium, HSE06's gap without spin–orbit coupling was 0.3 and 0.85 eV narrower than the measured one."}, "notes": ["The change that spin–orbit coupling makes to the gap is from HSE06 made self-consistent with it.", "HSE06 puts ytterbium's filled 4f levels too high, so a gap that starts from them is too narrow, and far too narrow with the coupling.", "The remaining notes are on the crystal's structure and ground state.", "r²SCAN binds trivalent Yb too weakly, by about 0.6 eV for each Yb atom beyond its usual error, and divalent YbCl₂ by 0.4, in our tests against measurement."], "caution": "The crystal's structure or ground state is in some doubt; see the notes after the results.", "values": {"band_gap_eV": 0.8, "gap_type": "indirect", "valence_top_at": "Γ", "conduction_bottom_at": "X", "least_direct_gap_eV": 1.1, "least_direct_gap_at": "X", "band_gap_with_spin_orbit_eV": 0.31, "least_direct_gap_with_spin_orbit_eV": 0.51}, "measured": ["The measured band gap is about 1.5 eV, from 4f to 5d states, at an unstated temperature, by optical absorption, on a film, taken here to be of the form with space group Fm-3m (Narayanamurti et al., Physical Review B, 1974).", "A measured gap includes the effects of vibrations and of spin–orbit coupling, which usually narrow it, and an optical one is lower again by the exciton's binding. Where the gap is indirect, a value that isn't said to be direct or indirect may be the lowest direct gap.", "Measured: band gap 1.35 eV (lower end of a quoted experimental range).", "Measured: optical gap 1.5 eV (optical absorption)."], "structure": {"cell": {"a": 5.783}, "sites": [["Yb", "4a", 0, 0, 0], ["Se", "4b", 0.5, 0.5, 0.5]], "relaxed_in": "r²SCAN+rVV10", "starting_structure": "a measured one from the Crystallography Open Database"}, "ground_state": {"method": "r²SCAN+rVV10", "program": "dft", "energy_above_hull_meV_per_atom": 0, "band_gap_eV": 0.0, "band_gap_with_spin_orbit_eV": 0.0, "magnetic_order": "none"}, "notes_on_the_results": {"notes": ["The structure was relaxed as a metal's, since r²SCAN+rVV10 leaves it no gap.", "The remaining notes are on the crystal's structure and ground state.", "r²SCAN puts ytterbium's filled 4f states too high, which often closes a gap. In that functional the crystal's electrons nearly fill whole bands, so the real one may well be a semiconductor.", "Spin–orbit coupling takes the ground state's density of states at the Fermi level from 0.47 to 1.53 per eV per atom. So large a change may come from a sharp peak, and is then unreliable."]}, "run_times": {"this_property": ["HSE06 single point with band energies (2 atoms, 7×7×7 k-mesh, bands at 5 k-points): 26 s on 16 vCPUs (AMD EPYC).", "r²SCAN+SOC single point with band energies (2 atoms, 8×8×8 k-mesh, with a search for the band edges over many further k-points): 17 s on 4 vCPUs (AMD EPYC).", "HSE06+SOC single point with band energies, 2 runs (2 atoms, 7×7×7 k-mesh): 60 s (bands at 3 k-points) and 71 s (bands at 2 k-points) on 16 vCPUs (AMD EPYC).", "r²SCAN single point, 2 runs (2 atoms): 2 s (6×6×6 k-mesh) and 7 s (16×16×16 k-mesh) on 4 vCPUs (AMD EPYC).", "r²SCAN single point with band energies (2 atoms, 1,024 k-points, bands at 145 k-points): 5 s on 4 vCPUs (AMD EPYC).", "Together these used 44 vCPU-minutes."]}}